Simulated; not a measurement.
{"material": "V(110) on SrF₂(111) (fluorite structure)", "family": "metal films on oxides and halides", "design": {"metal": "V(110)", "substrate": "SrF2(111)"}, "interface": "V(110) on SrF₂(111) (fluorite structure)", "metal_structure": "bcc", "model": "A clean film on a clean face, at 0 K. It is strained to a common cell with at least six of its atoms to a layer, and never to a smaller one or a multiple of that, even where the two lattices match, so it usually meets the face at many different sites. The work of adhesion is the work to part them, or twice the metal's surface energy if that is less. The contact angle follows from it by the Young–Dupré equation.", "method": "r²SCAN+rVV10 with PAW at 450 eV, in the DFT code. The learned potential PET-MAD searched for the face's reconstruction and the film's placing, and DFT relaxed the lowest that it found, with the ceramic's lower half held and the film's outer layers rigid. There is no dipole correction. Each material's crystal and surface energy, and an insulator's band edges, were calculated once beforehand, and aren't among this design's timed runs.", "check_against_measurements": {"summary": "The work of adhesion was compared with published wetting, mostly read at second hand (Harding 1970, Ogino 1973, Li 1992, Gladkikh 2015, and others). Nearly all is of liquid drops, whose works were divided by 0.78, the median ratio of the liquids' measured tensions to the calculated surface energies. On 46 pairs, changes were 0.73 J/m² off, against 0.84 for predicting none, but changes of substrate alone were no better than predicting none, and Fe, Co and Ni on silica came out about 1 J/m² too low. So the least change is supported only for a change of metal. A single contact angle, fitted to all pairs, does better, at 0.60. Pairs that reacted in the laboratory were left out, though some are allowed here, such as Ti on MgO. The angle was not scored, and the height and the barrier are unchecked. Three pairs that were found later, on Y₂O₃ and BaTiO₃, were missed by 0.4 to 0.6 J/m², and leave those figures nearly as they are. Only 16 of the listed crystals were compared, so the rest are unchecked, as are films of Sb, Bi and compounds.", "properties": {"work of adhesion": {"bar": "missed, with an error in a change of 0.73 J/m² where at most 0.45 was allowed, and 73% of signs right where 80% were needed", "least_change_taken_as_resolved": "0.8 J/m²"}}, "failed": {"a work of adhesion's change between two substrates": "an error in a change of 0.68 J/m², against a bar of 0.45 and 0.60 for predicting no change"}}, "work_of_adhesion_J_per_m2": 0.7, "work_to_part_J_per_m2": 0.7, "work_to_part_before_sides_relax_J_per_m2": 1.15, "work_to_part_by_PET_MAD_J_per_m2": 0.61, "given_back_as_sides_relax_J_per_m2": {"film": 0.34, "ceramic": 0.12}, "contact_angle_degrees": 140, "metal_surface_energy_J_per_m2": 2.92, "ceramic_surface_energy_mean_of_both_faces_J_per_m2": 0.53, "first_layer_above_highest_ceramic_atom_angstrom": 2.23, "first_layer_to_nearest_ceramic_atom": {"V–F": {"least_angstrom": 2.07, "mean_angstrom": 2.77, "film_atoms": 9, "film_atoms_near_the_least": 4, "near_means_within_angstrom": 0.35}, "V–Sr": {"least_angstrom": 3.44, "mean_angstrom": 3.55, "film_atoms": 9, "film_atoms_near_the_least": 8, "near_means_within_angstrom": 0.35}}, "in_the_top_angstrom_of_a_cell_of_the_bare_face": "1 F and 1 Sr", "area_angstrom2": 57.5, "film_principal_strains": [0.0542, -0.0316], "angle_as_laid_between_film_shortest_in_plane_bond_and_face_shortest_repeat_degrees": 0.0, "k_mesh": [4, 3, 1], "electron_barrier_with_HSE06_edges_eV": 2.3, "ceramic_HSE06_gap_on_its_mesh_eV": 9.11, "barrier_range_over_the_middle_atoms_eV": 0.48, "barrier_definition": "The bulk's HSE06 conduction edge, lined up on the electrostatic potential at the slab's middle atoms, less the slab's r²SCAN+rVV10 Fermi level. The range is the span of those atoms' line-ups. That span is between single sites of a thin, relaxed slab, and isn't the mean's error. In 173 test designs the innermost atoms alone moved the mean by at most about 0.25 eV.", "bulk_HSE06_and_r2SCAN_edges_seconds_on_16_CPUs": 8, "structure_relaxed_by_PET_MAD": {"cell_angstrom": [[6.113, 3.529, 0.0], [-4.075, 7.059, 0.0], [0.0, 0.0, 28.013]], "elements": ["F", "F", "F", "F", "Sr", "Sr", "Sr", "Sr", "F", "F", "F", "F", "F", "F", "F", "F", "Sr", "Sr", "Sr", "Sr", "F", "F", "F", "F", "F", "F", "F", "F", "Sr", "Sr", "Sr", "Sr", "F", "F", "F", "F", "V", "V", "V", "V", "V", "V", "V", "V", "V", "V", "V", "V", "V", "V", "V", "V", "V", "V", "V", "V", "V", "V", "V", "V", "V", "V", "V", "V", "V", "V", "V", "V", "V", "V", "V", "V"], "positions_angstrom": [[2.044, 5.882, 5.5], [-2.031, 5.882, 5.5], [0.007, 9.411, 5.5], [0.007, 2.352, 5.5], [0.004, 4.706, 6.324], [2.042, 8.235, 6.324], [-2.033, 8.235, 6.324], [4.08, 4.706, 6.324], [-2.032, 3.53, 7.172], [0.005, 7.059, 7.172], [-4.07, 7.059, 7.172], [2.043, 3.53, 7.172], [0.002, 4.705, 8.812], [2.039, 8.234, 8.812], [-2.036, 8.234, 8.812], [4.077, 4.705, 8.812], [-2.038, 3.529, 9.662], [0.0, 7.059, 9.662], [0.0, 0.0, 9.662], [2.038, 3.529, 9.662], [2.035, 5.869, 10.616], [-2.027, 5.87, 10.483], [-0.034, 9.406, 10.593], [0.026, 2.39, 10.591], [4.049, 7.0, 12.276], [0.036, 7.056, 12.257], [2.018, 10.608, 12.168], [2.062, 3.583, 12.39], [2.019, 5.92, 13.118], [-2.074, 5.871, 12.886], [-0.004, 9.383, 13.072], [0.035, 2.372, 13.055], [-0.215, 4.788, 13.993], [2.081, 8.451, 13.994], [-2.066, 8.044, 13.952], [4.388, 4.58, 14.061], [2.542, 13.269, 16.459], [0.889, 11.389, 15.994], [5.523, 12.965, 16.477], [1.34, 15.695, 15.956], [-0.34, 13.839, 16.378], [4.159, 15.31, 16.444], [3.922, 11.021, 15.941], [-1.731, 16.135, 15.983], [2.777, 17.637, 16.374], [4.043, 13.141, 18.331], [2.465, 11.178, 18.195], [0.91, 9.237, 18.257], [2.678, 15.526, 18.272], [1.093, 13.568, 18.276], [-0.468, 11.6, 18.276], [1.323, 17.865, 18.246], [-0.253, 15.935, 18.171], [-1.832, 13.978, 18.281], [2.578, 13.367, 20.409], [0.993, 11.406, 20.409], [5.521, 12.975, 20.409], [1.219, 15.72, 20.409], [-0.366, 13.759, 20.409], [4.162, 15.328, 20.409], [3.936, 11.014, 20.409], [-1.724, 16.112, 20.409], [2.804, 17.68, 20.409], [4.049, 13.171, 22.513], [2.464, 11.21, 22.513], [0.88, 9.249, 22.513], [2.691, 15.524, 22.513], [1.106, 13.563, 22.513], [-0.479, 11.602, 22.513], [1.332, 17.877, 22.513], [-0.252, 15.916, 22.513], [-1.837, 13.955, 22.513]]}, "structure_relaxed_by_DFT": {"cell_angstrom": [[6.113, 3.529, 0.0], [-4.075, 7.059, 0.0], [0.0, 0.0, 28.013]], "elements": ["F", "F", "F", "F", "Sr", "Sr", "Sr", "Sr", "F", "F", "F", "F", "F", "F", "F", "F", "Sr", "Sr", "Sr", "Sr", "F", "F", "F", "F", "F", "F", "F", "F", "Sr", "Sr", "Sr", "Sr", "F", "F", "F", "F", "V", "V", "V", "V", "V", "V", "V", "V", "V", "V", "V", "V", "V", "V", "V", "V", "V", "V", "V", "V", "V", "V", "V", "V", "V", "V", "V", "V", "V", "V", "V", "V", "V", "V", "V", "V"], "positions_angstrom": [[2.044, 5.882, 5.5], [-2.031, 5.882, 5.5], [0.007, 9.411, 5.5], [0.007, 2.352, 5.5], [0.004, 4.706, 6.324], [2.042, 8.235, 6.324], [-2.033, 8.235, 6.324], [4.08, 4.706, 6.324], [-2.032, 3.53, 7.172], [0.005, 7.059, 7.172], [-4.07, 7.059, 7.172], [2.043, 3.53, 7.172], [0.002, 4.705, 8.812], [2.039, 8.234, 8.812], [-2.036, 8.234, 8.812], [4.077, 4.705, 8.812], [-2.038, 3.529, 9.662], [0.0, 7.059, 9.662], [0.0, 0.0, 9.662], [2.038, 3.529, 9.662], [2.04, 5.878, 10.55], [-2.034, 5.873, 10.454], [-0.02, 9.405, 10.535], [0.025, 2.381, 10.545], [4.066, 7.002, 12.203], [0.051, 7.055, 12.177], [2.018, 10.613, 12.121], [2.074, 3.583, 12.267], [2.05, 5.907, 13.134], [-2.079, 5.869, 12.87], [0.004, 9.386, 13.053], [0.068, 2.387, 13.059], [-0.182, 4.822, 13.91], [2.071, 8.4, 13.936], [-2.035, 8.061, 13.863], [4.342, 4.621, 13.992], [2.494, 13.248, 16.469], [0.842, 11.426, 15.962], [5.489, 13.003, 16.444], [1.412, 15.709, 15.93], [-0.301, 13.888, 16.4], [4.126, 15.354, 16.484], [3.866, 11.048, 15.914], [-1.713, 16.221, 16.006], [2.76, 17.635, 16.347], [4.044, 13.141, 18.316], [2.446, 11.184, 18.173], [0.895, 9.279, 18.229], [2.674, 15.531, 18.269], [1.081, 13.578, 18.293], [-0.48, 11.632, 18.256], [1.316, 17.867, 18.219], [-0.258, 15.973, 18.14], [-1.843, 14.032, 18.259], [2.572, 13.385, 20.317], [0.987, 11.424, 20.317], [5.515, 12.992, 20.317], [1.214, 15.737, 20.317], [-0.371, 13.777, 20.317], [4.157, 15.345, 20.317], [3.93, 11.032, 20.317], [-1.73, 16.13, 20.317], [2.798, 17.698, 20.317], [4.044, 13.188, 22.421], [2.459, 11.228, 22.421], [0.874, 9.267, 22.421], [2.685, 15.541, 22.421], [1.1, 13.581, 22.421], [-0.485, 11.62, 22.421], [1.327, 17.894, 22.421], [-0.258, 15.934, 22.421], [-1.843, 13.973, 22.421]]}, "run_times": ["search of a film's placings with PET-MAD (72 atoms): 81 s on 16 vCPUs (AMD EPYC).", "r²SCAN+rVV10 relaxation of a slab, 5 runs (36 to 72 atoms): 18 to 392 s each on 16 vCPUs (AMD EPYC, Intel Xeon).", "r²SCAN+rVV10 levels of a slab (72 atoms): 29 s on 16 vCPUs (AMD EPYC)."]}